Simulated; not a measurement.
{"formula": "Mn5Rh6As", "space_group": "Immm", "property": "Bader charges", "method": {"name": "r²SCAN, with Bader's analysis of the density", "program": "our DFT code", "known_error": "In our tests on over 100 crystals, our DFT code's and VASP's mean charges of an element differed by 0.01 e in the median, and by about 0.3 e at most, in perchlorates, where our DFT code's match a calculation with all the electrons."}, "notes": ["Sites are numbered by element in the order of the structure's list, and are given only where an element's atoms differ by 0.05 e or more.", "A Bader charge is not an oxidation state: in a salt it's usually smaller, and in an alloy it also counts how the atoms share the space.", "Our own script averages the atoms' charges, and gives any maximum of the density on a bond between two like atoms of a non-metal or metalloid to those atoms.", "Electrons between the atoms, as in an electride, count as an atom's unless the density has a maximum there.", "The remaining notes are on the crystal's structure and ground state.", "r²SCAN can give a metal moments that are too large, or that the real one lacks, and can choose the wrong order.", "r²SCAN's large moments on Mn made several metals' volumes over 5% too large in our tests."], "values": {"mean_charges_e": {"Mn": 0.83, "Rh": -0.7, "As": 0.03}, "charges_of_unlike_sites_e": {"Rh1": -0.61, "Rh2": -0.74}, "mean_basin_volumes_Å3": {"Mn": 10.4, "Rh": 16.9, "As": 14.0}}, "structure": {"cell": {"a": 4.29, "b": 6.059, "c": 12.872}, "sites": [["Mn", "2a", 0, 0, 0], ["Mn", "4i", 0, 0, 0.3265], ["Mn", "4j", 0.5, 0, 0.1657], ["Rh", "4h", 0, 0.2402, 0.5], ["Rh", "8l", 0, 0.2552, 0.1632], ["As", "2d", 0.5, 0, 0.5]], "relaxed_in": "r²SCAN", "starting_structure": "a calculated one from the Alexandria database"}, "ground_state": {"method": "r²SCAN", "program": "our DFT code", "energy_above_hull_meV_per_atom": 0, "magnetic_order": "ferromagnetic"}, "run_times": {"this_property": ["Our DFT code, r²SCAN single point with Bader charges (12 atoms, 576 k-points, spin-polarised): 88 s on 16 vCPUs (Intel Xeon)."]}}